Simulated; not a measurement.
{"series": "ZrO2 with 2 Y on cation sites and 2 Nb on cation sites, in a cell of 32 formula units, as a (001) film", "what_changes": "the strain", "about": "These values are gathered from the members' own records, and the series may have further members that aren't given here. A pair of members is compared in the methods that have both. The methods disagree on it if two put it in opposite orders, each by more than any stated margin, and it's otherwise too close to tell if one is within that margin. Signs are counted likewise. A percentage is null where the mean size is within the margin. Agreement between methods doesn't show that they're right.", "quantities": [{"quantity": "the monoclinic (P2₁/c) phase's energy over that of the polar phase in the film's named orientation, in meV per formula unit", "methods_and_checks": ["DFT, from structures that the learned potential PET-MAD proposed. Each semilocal functional has its own relaxations, and any other method is a single point on those of r²SCAN+rVV10. A film is a bulk cell, strained from its own composition's stress-free polar phase. This phase takes its lowest orientation on that plane in r²SCAN+rVV10, while the polar one that it's set against isn't turned. The other methods mostly keep that orientation, which needn't be their lowest. The nearest checks against measurements follow, for r²SCAN+rVV10. The tetragonal phase's energy over the monoclinic's at 0 K, against the heats of that change in hot HfO2 and ZrO2: 28% too high on 2 values (mark 30%); the change is 98% off. This missed our marks. Whether the dopants with which one lab found a high remanent polarisation (Y, La, Sr, Ba, Nd, Sm and Er) favour polar over monoclinic HfO2, at 6.25%, more than those with a low one (Al, Ga, In, Mg, Co and Ni): 42 of 42 pairs go the right way. This met our marks. The order within either group wasn't tested. Which way HfO2's phases move with more Y, Sr, Ba, Mg or Ce, against experiment: 5 of 6 go the right way. This met our marks. The wrong one is Mg's."], "members": [{"member": "-2%", "r²SCAN+rVV10": -19.9, "r²SCAN": -34.8, "PBEsol": -35.9, "LDA": -22.0, "HSE06": -42.3}, {"member": "0%", "r²SCAN+rVV10": -23.9, "r²SCAN": -36.6, "PBEsol": -41.1, "LDA": -29.4, "HSE06": -46.1}, {"member": "2%", "r²SCAN+rVV10": -56.7, "r²SCAN": -72.3, "PBEsol": -75.7, "LDA": -64.4, "HSE06": -90.4}], "agreement": {"margin": 2.0, "all methods": {"on_each_member's_sign": {"agree": 3, "disagree": 0}, "on_each_pair's_order": {"agree": 2, "disagree": 0, "too_close_to_tell": 1}}, "r²SCAN against r²SCAN+rVV10": {"on_each_member's_sign": {"agree": 3, "disagree": 0}, "on_each_pair's_order": {"agree": 2, "disagree": 0, "too_close_to_tell": 1}, "mean_difference": -14.4, "mean_absolute_difference_as_percent_of_the_mean_size": 43.0, "mean_absolute_difference_in_changes_between_members_as_percent_of_their_mean_size": 7.9}, "PBEsol against r²SCAN+rVV10": {"on_each_member's_sign": {"agree": 3, "disagree": 0}, "on_each_pair's_order": {"agree": 3, "disagree": 0}, "mean_difference": -17.4, "mean_absolute_difference_as_percent_of_the_mean_size": 51.9, "mean_absolute_difference_in_changes_between_members_as_percent_of_their_mean_size": 8.2}, "LDA against r²SCAN+rVV10": {"on_each_member's_sign": {"agree": 3, "disagree": 0}, "on_each_pair's_order": {"agree": 3, "disagree": 0}, "mean_difference": -5.1, "mean_absolute_difference_as_percent_of_the_mean_size": 15.2, "mean_absolute_difference_in_changes_between_members_as_percent_of_their_mean_size": 15.2}, "HSE06 against r²SCAN+rVV10": {"on_each_member's_sign": {"agree": 3, "disagree": 0}, "on_each_pair's_order": {"agree": 3, "disagree": 0}, "mean_difference": -26.1, "mean_absolute_difference_as_percent_of_the_mean_size": 77.9, "mean_absolute_difference_in_changes_between_members_as_percent_of_their_mean_size": 31.2}}}, {"quantity": "the tetragonal (P4₂/nmc) phase's energy over that of the polar phase in the film's named orientation, in meV per formula unit", "methods_and_checks": ["DFT, from structures that the learned potential PET-MAD proposed. Each semilocal functional has its own relaxations, and any other method is a single point on those of r²SCAN+rVV10. A film is a bulk cell, strained from its own composition's stress-free polar phase. This phase takes its lowest orientation on that plane in r²SCAN+rVV10, while the polar one that it's set against isn't turned. The other methods mostly keep that orientation, which needn't be their lowest. The nearest checks against measurements follow, for r²SCAN+rVV10. The tetragonal phase's energy over the monoclinic's at 0 K, against the heats of that change in hot HfO2 and ZrO2: 28% too high on 2 values (mark 30%); the change is 98% off. This missed our marks. Whether the dopants with which one lab found a high remanent polarisation (Y, La, Sr, Ba, Nd, Sm and Er) favour polar over monoclinic HfO2, at 6.25%, more than those with a low one (Al, Ga, In, Mg, Co and Ni): 42 of 42 pairs go the right way. This met our marks. The order within either group wasn't tested. Which way HfO2's phases move with more Y, Sr, Ba, Mg or Ce, against experiment: 5 of 6 go the right way. This met our marks. The wrong one is Mg's."], "members": [{"member": "-2%", "r²SCAN+rVV10": -1.6, "r²SCAN": 2.9, "PBEsol": -0.8, "LDA": -18.9, "HSE06": 3.6}, {"member": "0%", "r²SCAN+rVV10": 16.2, "r²SCAN": 17.4, "PBEsol": 18.6, "LDA": 10.1, "HSE06": 18.9}, {"member": "2%", "note": "No value, as the tetragonal phase relaxed to a structure nearer to the monoclinic phase."}], "agreement": {"margin": 2.0, "all methods": {"on_each_member's_sign": {"agree": 1, "disagree": 1}, "on_each_pair's_order": {"agree": 1, "disagree": 0}}, "r²SCAN against r²SCAN+rVV10": {"on_each_member's_sign": {"agree": 1, "disagree": 0, "too_close_to_tell": 1}, "on_each_pair's_order": {"agree": 1, "disagree": 0}, "mean_difference": 2.85, "mean_absolute_difference_as_percent_of_the_mean_size": 32.0, "mean_absolute_difference_in_changes_between_members_as_percent_of_their_mean_size": 18.5}, "PBEsol against r²SCAN+rVV10": {"on_each_member's_sign": {"agree": 1, "disagree": 0, "too_close_to_tell": 1}, "on_each_pair's_order": {"agree": 1, "disagree": 0}, "mean_difference": 1.6, "mean_absolute_difference_as_percent_of_the_mean_size": 18.0, "mean_absolute_difference_in_changes_between_members_as_percent_of_their_mean_size": 9.0}, "LDA against r²SCAN+rVV10": {"on_each_member's_sign": {"agree": 1, "disagree": 0, "too_close_to_tell": 1}, "on_each_pair's_order": {"agree": 1, "disagree": 0}, "mean_difference": -11.7, "mean_absolute_difference_as_percent_of_the_mean_size": 131.5, "mean_absolute_difference_in_changes_between_members_as_percent_of_their_mean_size": 62.9}, "HSE06 against r²SCAN+rVV10": {"on_each_member's_sign": {"agree": 1, "disagree": 0, "too_close_to_tell": 1}, "on_each_pair's_order": {"agree": 1, "disagree": 0}, "mean_difference": 3.95, "mean_absolute_difference_as_percent_of_the_mean_size": 44.4, "mean_absolute_difference_in_changes_between_members_as_percent_of_their_mean_size": 14.0}}}, {"quantity": "the best-oriented polar phase's energy over that of the polar phase in the film's named orientation, in meV per formula unit", "methods_and_checks": ["DFT, from structures that the learned potential PET-MAD proposed. Each semilocal functional has its own relaxations, and any other method is a single point on those of r²SCAN+rVV10. A film is a bulk cell, strained from its own composition's stress-free polar phase. This phase takes its lowest orientation on that plane in r²SCAN+rVV10, while the polar one that it's set against isn't turned. The other methods mostly keep that orientation, which needn't be their lowest. The nearest checks against measurements follow, for r²SCAN+rVV10. The tetragonal phase's energy over the monoclinic's at 0 K, against the heats of that change in hot HfO2 and ZrO2: 28% too high on 2 values (mark 30%); the change is 98% off. This missed our marks. Whether the dopants with which one lab found a high remanent polarisation (Y, La, Sr, Ba, Nd, Sm and Er) favour polar over monoclinic HfO2, at 6.25%, more than those with a low one (Al, Ga, In, Mg, Co and Ni): 42 of 42 pairs go the right way. This met our marks. The order within either group wasn't tested. Which way HfO2's phases move with more Y, Sr, Ba, Mg or Ce, against experiment: 5 of 6 go the right way. This met our marks. The wrong one is Mg's."], "members": [{"member": "-2%", "r²SCAN+rVV10": -22.5, "r²SCAN": -20.7, "PBEsol": -21.5, "LDA": -23.7, "HSE06": -19.5}, {"member": "0%", "r²SCAN+rVV10": 0.0, "r²SCAN": 0.0, "PBEsol": 0.0, "LDA": 0.0, "HSE06": 0.0}, {"member": "2%", "r²SCAN+rVV10": -10.7, "r²SCAN": -10.5, "PBEsol": -9.9, "LDA": -9.5, "HSE06": -11.6}], "agreement": {"margin": 2.0, "all methods": {"on_each_member's_sign": {"agree": 2, "disagree": 0, "too_close_to_tell": 1}, "on_each_pair's_order": {"agree": 3, "disagree": 0}}, "r²SCAN against r²SCAN+rVV10": {"on_each_member's_sign": {"agree": 2, "disagree": 0, "too_close_to_tell": 1}, "on_each_pair's_order": {"agree": 3, "disagree": 0}, "mean_difference": 0.667, "mean_absolute_difference_as_percent_of_the_mean_size": 6.0, "mean_absolute_difference_in_changes_between_members_as_percent_of_their_mean_size": 8.0}, "PBEsol against r²SCAN+rVV10": {"on_each_member's_sign": {"agree": 2, "disagree": 0, "too_close_to_tell": 1}, "on_each_pair's_order": {"agree": 3, "disagree": 0}, "mean_difference": 0.6, "mean_absolute_difference_as_percent_of_the_mean_size": 5.4, "mean_absolute_difference_in_changes_between_members_as_percent_of_their_mean_size": 4.4}, "LDA against r²SCAN+rVV10": {"on_each_member's_sign": {"agree": 2, "disagree": 0, "too_close_to_tell": 1}, "on_each_pair's_order": {"agree": 3, "disagree": 0}, "mean_difference": 0.0, "mean_absolute_difference_as_percent_of_the_mean_size": 7.2, "mean_absolute_difference_in_changes_between_members_as_percent_of_their_mean_size": 10.7}, "HSE06 against r²SCAN+rVV10": {"on_each_member's_sign": {"agree": 2, "disagree": 0, "too_close_to_tell": 1}, "on_each_pair's_order": {"agree": 3, "disagree": 0}, "mean_difference": 0.7, "mean_absolute_difference_as_percent_of_the_mean_size": 11.7, "mean_absolute_difference_in_changes_between_members_as_percent_of_their_mean_size": 17.3}}}, {"quantity": "the polar phase's gap, in eV", "methods_and_checks": ["DFT, from structures that the learned potential PET-MAD proposed. Each semilocal functional has its own relaxations, and any other method is a single point on those of r²SCAN+rVV10. A film is a bulk cell, strained from its own composition's stress-free polar phase. The gap counts a defect's level. The nearest checks against measurements follow. The HSE06 gap, against a film of Hf0.5Zr0.5O2: 6% too high on 1 value (mark 10%). This met our marks."], "members": [{"member": "-2%", "r²SCAN+rVV10": 3.61, "r²SCAN": 3.6, "PBEsol": 3.17, "LDA": 3.19, "HSE06": 4.71}, {"member": "0%", "r²SCAN+rVV10": 3.59, "r²SCAN": 3.6, "PBEsol": 3.16, "LDA": 3.18, "HSE06": 4.69}, {"member": "2%", "r²SCAN+rVV10": 3.62, "r²SCAN": 3.66, "PBEsol": 3.19, "LDA": 3.17, "HSE06": 4.71}], "agreement": {"margin": 0.03, "all methods": {"on_each_member's_sign": {"agree": 3, "disagree": 0}, "on_each_pair's_order": {"agree": 0, "disagree": 0, "too_close_to_tell": 3}}, "r²SCAN against r²SCAN+rVV10": {"on_each_member's_sign": {"agree": 3, "disagree": 0}, "on_each_pair's_order": {"agree": 0, "disagree": 0, "too_close_to_tell": 3}, "mean_difference": 0.0133, "mean_absolute_difference_as_percent_of_the_mean_size": 0.6, "mean_absolute_difference_in_changes_between_members_as_percent_of_their_mean_size": null}, "PBEsol against r²SCAN+rVV10": {"on_each_member's_sign": {"agree": 3, "disagree": 0}, "on_each_pair's_order": {"agree": 0, "disagree": 0, "too_close_to_tell": 3}, "mean_difference": -0.433, "mean_absolute_difference_as_percent_of_the_mean_size": 12.0, "mean_absolute_difference_in_changes_between_members_as_percent_of_their_mean_size": null}, "LDA against r²SCAN+rVV10": {"on_each_member's_sign": {"agree": 3, "disagree": 0}, "on_each_pair's_order": {"agree": 0, "disagree": 0, "too_close_to_tell": 3}, "mean_difference": -0.427, "mean_absolute_difference_as_percent_of_the_mean_size": 11.8, "mean_absolute_difference_in_changes_between_members_as_percent_of_their_mean_size": null}, "HSE06 against r²SCAN+rVV10": {"on_each_member's_sign": {"agree": 3, "disagree": 0}, "on_each_pair's_order": {"agree": 0, "disagree": 0, "too_close_to_tell": 3}, "mean_difference": 1.1, "mean_absolute_difference_as_percent_of_the_mean_size": 30.4, "mean_absolute_difference_in_changes_between_members_as_percent_of_their_mean_size": null}}}, {"quantity": "the barrier to uniform reversal by the tetragonal structure, in meV per formula unit", "methods_and_checks": ["DFT, from structures that the learned potential PET-MAD proposed. Each semilocal functional has its own relaxations, and any other method is a single point on those of r²SCAN+rVV10. A film is a bulk cell, strained from its own composition's stress-free polar phase. A barrier is its top over the starting state, so it leaves out the larger climb from any lower structure on the way. Barriers have no measured values. The nearest checks against measurements follow, for r²SCAN+rVV10. The steepest slope of a uniform reversal's energy against its polarisation, on the route where it's least, against the coercive fields along c of (111) HfO2 films with Ce, Y or Zr: 7.7 times as large on 5 values (mark 50%). This missed our marks. Films switch by nuclei and moving walls."], "members": [{"member": "-2%", "r²SCAN+rVV10": 36.2, "r²SCAN": 35.2, "PBEsol": 33.7, "LDA": 29.4, "HSE06": 32.1}, {"member": "0%", "r²SCAN+rVV10": 32.5, "r²SCAN": 30.9, "PBEsol": 32.7, "LDA": 31.0, "HSE06": 29.3}, {"member": "2%", "note": "Its own record lists a doubt. In r²SCAN+rVV10 the band by the tetragonal structure passes through a structure 53 meV per formula unit below both polar states. The barrier that is given counts from the start, and the climb out of that structure is larger. In r²SCAN the band by the tetragonal structure falls into another phase, and has its top between two forms of that, so its top (8.6 meV per formula unit) isn't counted as this route's barrier. In r²SCAN+rVV10 the band by the tetragonal structure turns sharply at its highest image, which thus wasn't climbing when the band ended. So that barrier is only that image's height, and may be no saddle's.", "r²SCAN+rVV10": 23.4, "PBEsol": 13.8, "LDA": 25.3, "HSE06": 18.3}], "agreement": {"margin": 2.0, "all methods": {"on_each_member's_sign": {"agree": 3, "disagree": 0}, "on_each_pair's_order": {"agree": 2, "disagree": 0, "too_close_to_tell": 1}}, "PBEsol against r²SCAN+rVV10": {"on_each_member's_sign": {"agree": 3, "disagree": 0}, "on_each_pair's_order": {"agree": 2, "disagree": 0, "too_close_to_tell": 1}, "mean_difference": -3.97, "mean_absolute_difference_as_percent_of_the_mean_size": 13.4, "mean_absolute_difference_in_changes_between_members_as_percent_of_their_mean_size": 76.6}, "LDA against r²SCAN+rVV10": {"on_each_member's_sign": {"agree": 3, "disagree": 0}, "on_each_pair's_order": {"agree": 2, "disagree": 0, "too_close_to_tell": 1}, "mean_difference": -2.13, "mean_absolute_difference_as_percent_of_the_mean_size": 11.1, "mean_absolute_difference_in_changes_between_members_as_percent_of_their_mean_size": 68.0}, "HSE06 against r²SCAN+rVV10": {"on_each_member's_sign": {"agree": 3, "disagree": 0}, "on_each_pair's_order": {"agree": 3, "disagree": 0}, "mean_difference": -4.13, "mean_absolute_difference_as_percent_of_the_mean_size": 13.5, "mean_absolute_difference_in_changes_between_members_as_percent_of_their_mean_size": 14.8}, "r²SCAN against r²SCAN+rVV10": {"on_each_member's_sign": {"agree": 2, "disagree": 0}, "on_each_pair's_order": {"agree": 1, "disagree": 0}, "mean_difference": -1.3, "mean_absolute_difference_as_percent_of_the_mean_size": 3.8, "mean_absolute_difference_in_changes_between_members_as_percent_of_their_mean_size": 16.2}}}, {"quantity": "the barrier to uniform reversal across the cation planes, in meV per formula unit", "methods_and_checks": ["DFT, from structures that the learned potential PET-MAD proposed. Each semilocal functional has its own relaxations, and any other method is a single point on those of r²SCAN+rVV10. A film is a bulk cell, strained from its own composition's stress-free polar phase. A barrier is its top over the starting state, so it leaves out the larger climb from any lower structure on the way. Barriers have no measured values. The nearest checks against measurements follow, for r²SCAN+rVV10. The steepest slope of a uniform reversal's energy against its polarisation, on the route where it's least, against the coercive fields along c of (111) HfO2 films with Ce, Y or Zr: 7.7 times as large on 5 values (mark 50%). This missed our marks. Films switch by nuclei and moving walls."], "members": [{"member": "-2%", "r²SCAN+rVV10": 111.7, "r²SCAN": 120.6, "PBEsol": 115.5, "LDA": 117.1, "HSE06": 138.8}, {"member": "0%", "r²SCAN+rVV10": 125.6, "r²SCAN": 138.8, "PBEsol": 130.6, "LDA": 127.2, "HSE06": 159.3}, {"member": "2%", "r²SCAN+rVV10": 135.0, "r²SCAN": 155.4, "PBEsol": 138.0, "LDA": 124.4, "HSE06": 178.3}], "agreement": {"margin": 2.0, "all methods": {"on_each_member's_sign": {"agree": 3, "disagree": 0}, "on_each_pair's_order": {"agree": 2, "disagree": 1}}, "r²SCAN against r²SCAN+rVV10": {"on_each_member's_sign": {"agree": 3, "disagree": 0}, "on_each_pair's_order": {"agree": 3, "disagree": 0}, "mean_difference": 14.2, "mean_absolute_difference_as_percent_of_the_mean_size": 11.4, "mean_absolute_difference_in_changes_between_members_as_percent_of_their_mean_size": 49.4}, "PBEsol against r²SCAN+rVV10": {"on_each_member's_sign": {"agree": 3, "disagree": 0}, "on_each_pair's_order": {"agree": 3, "disagree": 0}, "mean_difference": 3.93, "mean_absolute_difference_as_percent_of_the_mean_size": 3.2, "mean_absolute_difference_in_changes_between_members_as_percent_of_their_mean_size": 8.6}, "LDA against r²SCAN+rVV10": {"on_each_member's_sign": {"agree": 3, "disagree": 0}, "on_each_pair's_order": {"agree": 2, "disagree": 1}, "mean_difference": -1.2, "mean_absolute_difference_as_percent_of_the_mean_size": 4.7, "mean_absolute_difference_in_changes_between_members_as_percent_of_their_mean_size": 68.7}, "HSE06 against r²SCAN+rVV10": {"on_each_member's_sign": {"agree": 3, "disagree": 0}, "on_each_pair's_order": {"agree": 3, "disagree": 0}, "mean_difference": 34.7, "mean_absolute_difference_as_percent_of_the_mean_size": 28.0, "mean_absolute_difference_in_changes_between_members_as_percent_of_their_mean_size": 69.5}}}, {"quantity": "the barrier on the lowest free path found, in meV per formula unit", "methods_and_checks": ["DFT, from structures that the learned potential PET-MAD proposed. Each semilocal functional has its own relaxations, and any other method is a single point on those of r²SCAN+rVV10. A film is a bulk cell, strained from its own composition's stress-free polar phase. A barrier is its top over the starting state, so it leaves out the larger climb from any lower structure on the way. On a free path the rows of atoms needn't reverse in step, so its barrier depends on the cell's size. The main method is r²SCAN+rVV10. The other methods have only the saddle that is highest in the main one. Barriers have no measured values. The nearest checks against measurements follow, for r²SCAN+rVV10. The steepest slope of a uniform reversal's energy against its polarisation, on the route where it's least, against the coercive fields along c of (111) HfO2 films with Ce, Y or Zr: 7.7 times as large on 5 values (mark 50%). This missed our marks. Films switch by nuclei and moving walls."], "members": [{"member": "-2%", "note": "Its own record lists a doubt. In PET-MAD the free path passes through a structure 36 meV per formula unit below both polar states. The barrier that is given counts from the start, and the climb out of that structure is larger.", "r²SCAN+rVV10": 27.7, "r²SCAN": 28.7, "PBEsol": 27.6, "LDA": 29.7, "HSE06": 32.4}, {"member": "0%", "r²SCAN+rVV10": 28.4, "r²SCAN": 26.8, "PBEsol": 29.0, "LDA": 27.0, "HSE06": 26.0}, {"member": "2%", "note": "Its rows are in step at its top. Its own record lists a doubt. In PET-MAD the free path passes through a structure 65 meV per formula unit below both polar states. The barrier that is given counts from the start, and the climb out of that structure is larger. The structure found as the free path's top lies no higher than an end of its path in HSE06 (-3.3 meV per formula unit), so it's no top there, and isn't given as a barrier.", "r²SCAN+rVV10": 11.5, "r²SCAN": 3.6, "PBEsol": 10.3, "LDA": 21.2}], "agreement": {"margin": 2.0, "all methods": {"on_each_member's_sign": {"agree": 3, "disagree": 0}, "on_each_pair's_order": {"agree": 2, "disagree": 0, "too_close_to_tell": 1}}, "r²SCAN against r²SCAN+rVV10": {"on_each_member's_sign": {"agree": 3, "disagree": 0}, "on_each_pair's_order": {"agree": 2, "disagree": 0, "too_close_to_tell": 1}, "mean_difference": -2.83, "mean_absolute_difference_as_percent_of_the_mean_size": 15.5, "mean_absolute_difference_in_changes_between_members_as_percent_of_their_mean_size": 52.7}, "PBEsol against r²SCAN+rVV10": {"on_each_member's_sign": {"agree": 3, "disagree": 0}, "on_each_pair's_order": {"agree": 2, "disagree": 0, "too_close_to_tell": 1}, "mean_difference": -0.233, "mean_absolute_difference_as_percent_of_the_mean_size": 2.8, "mean_absolute_difference_in_changes_between_members_as_percent_of_their_mean_size": 10.7}, "LDA against r²SCAN+rVV10": {"on_each_member's_sign": {"agree": 3, "disagree": 0}, "on_each_pair's_order": {"agree": 2, "disagree": 0, "too_close_to_tell": 1}, "mean_difference": 3.43, "mean_absolute_difference_as_percent_of_the_mean_size": 19.4, "mean_absolute_difference_in_changes_between_members_as_percent_of_their_mean_size": 65.7}, "HSE06 against r²SCAN+rVV10": {"on_each_member's_sign": {"agree": 2, "disagree": 0}, "on_each_pair's_order": {"agree": 0, "disagree": 0, "too_close_to_tell": 1}, "mean_difference": 1.15, "mean_absolute_difference_as_percent_of_the_mean_size": 12.7, "mean_absolute_difference_in_changes_between_members_as_percent_of_their_mean_size": null}}}, {"quantity": "the polarisation that reverses by the tetragonal structure, in μC/cm²", "methods_and_checks": ["DFT, from structures that the learned potential PET-MAD proposed. Each semilocal functional has its own relaxations, and any other method is a single point on those of r²SCAN+rVV10. A film is a bulk cell, strained from its own composition's stress-free polar phase. The nearest checks against measurements follow, for r²SCAN+rVV10. The polarisation by the tetragonal route, against spontaneous ones inferred from Y-doped HfO2 films: 12% off on 3 values (mark 20%). This met our marks. That polarisation, against √3 times the remanent one of (111) HfO2 films with Ce, Y or Zr: 2.1 times as large on 5 values (mark 20%); the changes are 46% off; 2 of 2 go the right way. This missed our marks. A remanent value counts only the part of a film that is polar and switches."], "members": [{"member": "-2%", "r²SCAN+rVV10": 60.0, "r²SCAN": 58.3, "PBEsol": 60.3, "LDA": 61.2}, {"member": "0%", "r²SCAN+rVV10": 52.9, "r²SCAN": 50.7, "PBEsol": 53.7, "LDA": 56.0}, {"member": "2%", "r²SCAN+rVV10": 44.1, "r²SCAN": 40.2, "PBEsol": 45.2, "LDA": 49.5}], "agreement": {"margin": 0.3, "all methods": {"on_each_member's_sign": {"agree": 3, "disagree": 0}, "on_each_pair's_order": {"agree": 3, "disagree": 0}}, "r²SCAN against r²SCAN+rVV10": {"on_each_member's_sign": {"agree": 3, "disagree": 0}, "on_each_pair's_order": {"agree": 3, "disagree": 0}, "mean_difference": -2.6, "mean_absolute_difference_as_percent_of_the_mean_size": 5.0, "mean_absolute_difference_in_changes_between_members_as_percent_of_their_mean_size": 13.8}, "PBEsol against r²SCAN+rVV10": {"on_each_member's_sign": {"agree": 3, "disagree": 0}, "on_each_pair's_order": {"agree": 3, "disagree": 0}, "mean_difference": 0.733, "mean_absolute_difference_as_percent_of_the_mean_size": 1.4, "mean_absolute_difference_in_changes_between_members_as_percent_of_their_mean_size": 5.0}, "LDA against r²SCAN+rVV10": {"on_each_member's_sign": {"agree": 3, "disagree": 0}, "on_each_pair's_order": {"agree": 3, "disagree": 0}, "mean_difference": 3.23, "mean_absolute_difference_as_percent_of_the_mean_size": 6.2, "mean_absolute_difference_in_changes_between_members_as_percent_of_their_mean_size": 26.4}}}, {"quantity": "the polarisation that reverses across the cation planes, in μC/cm²", "methods_and_checks": ["DFT, from structures that the learned potential PET-MAD proposed. Each semilocal functional has its own relaxations, and any other method is a single point on those of r²SCAN+rVV10. A film is a bulk cell, strained from its own composition's stress-free polar phase. The nearest checks against measurements follow, for r²SCAN+rVV10. The polarisation by the tetragonal route, against spontaneous ones inferred from Y-doped HfO2 films: 12% off on 3 values (mark 20%). This met our marks. That polarisation, against √3 times the remanent one of (111) HfO2 films with Ce, Y or Zr: 2.1 times as large on 5 values (mark 20%); the changes are 46% off; 2 of 2 go the right way. This missed our marks. A remanent value counts only the part of a film that is polar and switches."], "members": [{"member": "-2%", "r²SCAN+rVV10": 64.5, "r²SCAN": 65.5, "PBEsol": 64.9, "LDA": 65.9}, {"member": "0%", "r²SCAN+rVV10": 66.8, "r²SCAN": 68.4, "PBEsol": 66.6, "LDA": 66.2}, {"member": "2%", "r²SCAN+rVV10": 71.0, "r²SCAN": 74.3, "PBEsol": 70.4, "LDA": 68.0}], "agreement": {"margin": 0.3, "all methods": {"on_each_member's_sign": {"agree": 3, "disagree": 0}, "on_each_pair's_order": {"agree": 2, "disagree": 0, "too_close_to_tell": 1}}, "r²SCAN against r²SCAN+rVV10": {"on_each_member's_sign": {"agree": 3, "disagree": 0}, "on_each_pair's_order": {"agree": 3, "disagree": 0}, "mean_difference": 1.97, "mean_absolute_difference_as_percent_of_the_mean_size": 2.9, "mean_absolute_difference_in_changes_between_members_as_percent_of_their_mean_size": 35.4}, "PBEsol against r²SCAN+rVV10": {"on_each_member's_sign": {"agree": 3, "disagree": 0}, "on_each_pair's_order": {"agree": 3, "disagree": 0}, "mean_difference": -0.133, "mean_absolute_difference_as_percent_of_the_mean_size": 0.6, "mean_absolute_difference_in_changes_between_members_as_percent_of_their_mean_size": 15.4}, "LDA against r²SCAN+rVV10": {"on_each_member's_sign": {"agree": 3, "disagree": 0}, "on_each_pair's_order": {"agree": 2, "disagree": 0, "too_close_to_tell": 1}, "mean_difference": -0.733, "mean_absolute_difference_as_percent_of_the_mean_size": 2.5, "mean_absolute_difference_in_changes_between_members_as_percent_of_their_mean_size": 67.7}}}]}